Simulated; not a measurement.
{"formula": "CaYAlO4", "space_group": "I4mm", "property": "large polarons", "method": {"name": "r²SCAN, by Fröhlich's model and Feynman's solution of it, from the band masses, the Born charges and the vibrations at Γ", "program": "dft", "known_error": "In our tests on six simple semiconductors and halides, the electrons' coupling lay within 20% of the value that follows from measurements in five (listed by Devreese, arXiv:cond-mat/0004497) and was half of it in CuCl (whose measured phonon we took from memory), and holes, edges of d or f bands and compounds of Pb, Bi or Po weren't tested."}, "notes": ["Masses are in electron masses, at the polar phonons' energy from each band edge, and α is the Fröhlich coupling. The model leaves out short-range forces, which can trap a carrier whatever its α.", "Here k is in the reciprocal vectors of the cell that is given.", "The remaining notes are on the crystal's structure and ground state.", "The gap in r²SCAN is typically 20 to 30% too narrow, by our tests."], "structure": {"cell": {"a": 3.639, "c": 11.803}, "sites": [["Ca", "2a", 0, 0, 0], ["Y", "2a", 0, 0, 0.2847], ["Al", "2a", 0, 0, 0.6378], ["O", "2a", 0, 0, 0.4735], ["O", "2a", 0, 0, 0.8108], ["O", "4b", 0, 0.5, 0.1487]], "relaxed_in": "r²SCAN", "starting_structure": "a calculated one from the Materials Project"}, "values": {"electron_frohlich_coupling": 2.45, "electron_polaron_binding_meV": 172, "electron_polaron_mass_m_e": 1.0, "hole_frohlich_coupling": 3.85, "hole_polaron_binding_meV": 284, "hole_polaron_mass_m_e": null, "mean_longitudinal_polar_phonon_meV": 68}, "ground_state": {"method": "r²SCAN", "program": "dft", "energy_above_hull_meV_per_atom": 16, "magnetic_order": "none"}, "notes_on_the_results": {"notes": ["ε∞ is 3.82 and ε₀ is 23.8, and 1/ε∞ − 1/ε₀, as a mean over directions, is 0.219. The longitudinal polar modes that screen most lie between 37 and 107 meV.", "Electrons, at the zone-boundary point k = (0, 0, 1): the conductivity mass is 0.61, and α uses ⟨√m⟩² = 0.60. Summed over the polar modes, α is 2.45, and with a mean phonon of 68 meV the length √(ħ/2mω) is 9.6 Å. The polaron is bound by 172 meV, and its mass is 1.0.", "Holes, at the zone-boundary point k = (0.5, 0.5, 0.5): the conductivity mass is 1.2, and α uses ⟨√m⟩² = 1.6. Summed over the polar modes, α is 3.85, and with a mean phonon of 70 meV the length √(ħ/2mω) is 5.9 Å. The polaron is bound by 284 meV, and its mass is 4.4. With the band's anisotropy, the coupling adds to the polaron's mass, to first order, as α = 5.14 would in a round band. By direction and band, the masses run from about 0.78 to 11 or more, so one mass stands for them only roughly. So heavy a carrier, with so short a length, may really be a small polaron, which this model doesn't describe. The conductivity mass and the polaron's mass are unsure, since they depend on how the band is interpolated and averaged between the calculated directions. So the polaron's mass counts as no value.", "Each band within 0.12 eV of an edge is calculated out to 0.4 Å⁻¹ from it, and interpolated smoothly between the calculated directions. The conductivity mass is from the carriers' mean squared speed in those bands, by Boltzmann's weights. Their kT is set to two fifths of the phonons' energy, so that a parabolic band's current would be carried at that energy.", "For the coupling and the range of masses, a band is taken as a parabola in each direction, which understates α and the polaron's mass where it flattens further out. Where it doesn't reach the phonons' energy, the parabola is fitted where it comes nearest to that, and is rough. In the coupling, a split-off band counts by its Boltzmann factor at 300 K, or is left out if it's over 0.04 eV away and flat in some direction. A polaron's mass is the conductivity mass times the factor that Feynman's whole solution gives for the ellipsoid that best fits its band."]}, "run_times": {"this_property": ["r²SCAN DFPT Γ-point phonons, permittivity and Born charges with their ground state (7 atoms, 147 k-points, further k-points of its own for the field's response): 22 s on 4 vCPUs (AMD EPYC).", "r²SCAN single point with band energies, 4 runs (7 atoms, 147 k-points): from 5 s (bands at 8 k-points) to 8 s (bands at 49 k-points) on 4 vCPUs (AMD EPYC), summing to 26 s.", "Together these used 3.2 vCPU-minutes."]}}